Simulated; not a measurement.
{"formula": "CsCuPaTe3", "space_group": "Cmcm", "property": "refractive index and optical absorption", "method": {"name": "r²SCAN+rVV10 by independent particles, moved to HSE06's gap, without excitons, local fields, phonons or spin–orbit coupling", "program": "dft", "known_error": "We have no test on magnets, and in our tests on 54 other crystals with direct gaps over 1.2 eV, it missed the refractive index measured below the gap by 3% on average."}, "notes": ["Spin–orbit coupling, which is left out, splits a partly filled f shell, and may change the gap and this spectrum markedly.", "The onsets share the error of HSE06's gap. We have no test on such magnets, and in our tests on four magnetic dioxides of actinides HSE06 missed the measured gap by 0.3 eV on average.", "The remaining notes are on the crystal's structure and ground state.", "Few compounds of Pa have been made, so a missing competing phase is likelier than usual.", "A partly filled 5f shell has several states in r²SCAN, and a calculation can end in one that is up to 0.1 eV per atom above the lowest, with another gap and another ranking of the magnetic orders.", "With moments on an open 5f shell, the gap in r²SCAN+rVV10 was typically one to two thirds of HSE06's in our tests, both without spin–orbit coupling, which may narrow them.", "With spin–orbit coupling a gap in r²SCAN+rVV10 is usually too narrow, so it needn't be nearer the real one than the gap without.", "r²SCAN+rVV10 can choose the wrong magnetic order, or give one to a crystal that really has none."], "caution": "Some of these results are doubtful; see the notes after them.", "structure": {"cell": {"a": 4.392, "b": 16.687, "c": 11.513}, "sites": [["Cs", "4c", 0, 0.2577, 0.25], ["Cu", "4c", 0, 0.5333, 0.25], ["Pa", "4a", 0, 0, 0], ["Te", "4c", 0, 0.9412, 0.25], ["Te", "8f", 0, 0.377, 0.5623]], "relaxed_in": "r²SCAN+rVV10", "starting_structure": "a calculated one from the Open Quantum Materials Database"}, "values": {"refractive_index_at_long_wavelengths": 2.53, "electronic_permittivity": 6.41, "refractive_index_at_589_nm": 2.77, "refractive_index_at_589_nm_by_polarisation": {"along a": 2.89, "along b": 2.53, "along c": 2.89}, "birefringence_at_long_wavelengths": 0.262, "birefringence_at_589_nm": 0.367, "abbe_number": null, "onset_of_direct_absorption_at_1_per_μm_eV": 1.97, "onset_above_band_gap_eV": 0.15, "onset_of_direct_absorption_at_10_per_μm_eV": 3.09, "direct_absorption_at_589_nm_per_μm": 2.0, "efficiency_of_an_ideal_solar_cell_0.5_μm_thick_by_direct_absorption_percent": 17.0}, "ground_state": {"method": "r²SCAN+rVV10", "program": "dft", "energy_above_hull_meV_per_atom": 0, "magnetic_order": "antiferromagnetic"}, "notes_on_the_results": {"notes": ["Every transition is moved up by 1.13 eV, which makes the least direct gap 1.90 eV, as in HSE06. The band gap in HSE06 is 1.82 eV, and without phonons nothing is absorbed between the two. The spectrum's run in the DFT code moved the transitions up by 1.05 eV, and our own script moved them from there to HSE06's direct gap, keeping their dipoles and finding the change in ε₁ by the Kramers–Kronig relation.", "The transition across r²SCAN+rVV10's least direct gap is forbidden or nearly so: its Kane energy 2|p|²/m is under 0.01 eV. The first transition at that point whose mean Kane energy is 1 eV or more lies 2.43 eV higher.", "Some polarisation reaches 1 per μm at 1.91 eV, and at 2.52 eV all of them do, a spread of 0.62 eV. By axis, it is first reached at 2.04 eV along a, 2.50 eV along b and 1.91 eV along c. In between, the strongest absorption falls back to 0.28 per μm, at 2.40 eV.", "Up to 9 eV, the mean ε₂, smoothed by 0.1 eV, has peaks of 0.40 at 2.1 eV, 9.5 at 3.8 eV, 7.5 at 4.5 eV and 8.3 at 7.0 eV.", "Light of 589 nm lies above the direct gap, so the index there is the real part of a complex one, which we haven't tested and which can change fast with the wavelength. The mean index rises by 0.1480 from 656 to 486 nm, for an Abbe number of 11.9, which doesn't count, since the crystal absorbs at or near those wavelengths.", "The mean indices, the absorption, its onsets and the efficiency are from n and k averaged over the three principal polarisations, whose permittivities are the eigenvalues of the complex tensor. The electronic permittivity is the mean of those eigenvalues in the static limit, and so needn't be the mean index squared. At 589 nm the three polarisations have indices of 2.53, 2.89 and 2.89, and coefficients 4πk/λ of 0.27, 3.1 and 2.7 per μm. Where the polarisations differ much, a real film or powder can be far from their mean, depending on its grains' size and orientation.", "Sunlight (AM1.5G) offers 19.2 mA/cm² above the band gap of 1.82 eV, of which a film 500 nm thick on a mirror, with no reflection at its front, absorbs 12.2 by direct transitions. With only the radiative loss of a perfect absorber with that gap, a film's efficiency would be 17.0%. That is as uncertain as the absorption near the edge.", "The shift exceeds the gap that it corrects, so the strength of the absorption near the edge is uncertain. Where that absorption is strong, the index is uncertain too, even at long wavelengths. In a magnet one shift for all transitions is crude, and those within an ion's own shell, which colour many such crystals, are missing. With Pa, spin–orbit coupling could lower the edge by anything from almost nothing to about 1.2 eV, and no value from this spectrum is corrected for that. If p, d or f levels of Pa and Te form a band edge, spin–orbit coupling mixes them, which can brighten a weak or forbidden transition, though not one that parity forbids, and can shrink the spread between polarisations. r²SCAN+rVV10 misplaces the f levels of Pa, so the transitions from or to them are unreliable.", "The HSE06 gap to which the spectrum is moved is itself unsure. Another state of the electrons lies only 0.6 meV per atom above the one that is taken, and has other magnetic moments and a gap of about 1.7 eV, so the shift hangs on a very small difference in energy.", "The remaining notes are on the crystal's structure and ground state.", "The ground state's moments on protactinium are the spins alone, without the orbital moments that spin–orbit coupling brings. The real moments on protactinium, and their order, may be quite different, or they may vanish.", "The ground state's band edges weren't searched for again with spin–orbit coupling, so its gap with that may be too wide."]}, "run_times": {"this_property": ["HSE06 single point with band energies, 2 runs (24 atoms, 8 k-points, bands at 6 k-points, spin-polarised): 18 to 48 min each on 32 vCPUs (Intel Xeon).", "PBEsol+U single point, 2 runs (24 atoms, 4 k-points, spin-polarised): 27 s to 8.5 min each on 4 vCPUs (Intel Xeon).", "PBEsol+U search for the lowest filling of the orbitals (24 atoms, 4 k-points, spin-polarised, light settings): 5.5 min on 4 vCPUs (Intel Xeon).", "r²SCAN+rVV10 single point with independent-particle optics, with its SCF unconverged (24 atoms, 60 k-points, 191 empty bands, spin-polarised): 8.8 min on 16 vCPUs (Intel Xeon).", "r²SCAN+rVV10 single point with independent-particle optics (24 atoms, 60 k-points, 191 empty bands, k·p interpolation between the k-points, spin-polarised): 82 min on 32 vCPUs (Intel Xeon).", "r²SCAN+rVV10 single point with independent-particle optics (24 atoms, 60 k-points, 1 k-point for the optics, 88 empty bands, spin-polarised): 20 min on 16 vCPUs (Intel Xeon).", "Together these used 87 vCPU-hours.", "Of these, the runs added for an absorption spectrum (methods run: r²SCAN+rVV10) used 51 vCPU-hours.", "A calculation may also rest on runs that weren't added for it."]}}